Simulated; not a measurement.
{"molecule": "AlH3(PH3)", "what": "The cross section and rate for the ionisation of trihydrido(phosphine)aluminium by electrons, with its polarisability, in the gas", "formula": "H6AlP", "ligands": {"PH3": "phosphine"}, "about": "Each species is calculated as one molecule in vacuum, in its lowest form found. Molecules are chosen to fill series, and some have never been made.", "series": ["The ions of MH3(PH3), in the gas", "The ions of Al(PH3)X3, in the gas", "The ions of AlH3L (L neutral), in the gas", "The ions of AlHₙ(PH3), in the gas"], "method": {"structure": "The lowest form found of the neutral, a singlet, from starts that the learned potential OrbMol-v2 proposed. It was relaxed in ωB97X-D3(BJ), in PySCF.", "cross_section": "The binary-encounter-Bethe (BEB) model of Kim and Rudd (Phys. Rev. A 50, 3954), a formula with no fitted constant, on the binding and kinetic energies of Hartree–Fock orbitals from PySCF 2.15.1. Those are in def2-TZVP. The level with the largest share (98%) of the orbital that ωB97X-D3(BJ)'s ion lacks is moved to ωB97M-V's vertical ionisation energy, as is any that lies above that, and the others keep Hartree–Fock's energies, which are often too deep. The rates depend strongly on those levels, so they're rougher than the peak. It's the total over all the ions that a collision gives, but leaves out excitation followed by autoionisation. Orbitals of like energies are listed together. Atoms beyond Ne have that basis uncontracted, and SBKJC core potentials, after Huo and Kim (Chem. Phys. Lett. 319, 576). Ionisation from those cores is left out.", "on_G₀W₀'s_levels": "The same sum, on ωB97X-D3(BJ)'s orbitals in that basis, with their binding energies from PySCF's G₀W₀ (density-fitted, by analytic continuation), and with no level moved. Each estimates a band of the photoelectron spectrum, without spin–orbit coupling, though beyond about 20 eV a real band often breaks up into satellites. Levels that DFT puts deeper than 40 eV only keep DFT's energies, and are marked so. A level's make-up is Löwdin's, in the free atoms' orbitals.", "dipole_and_polarisability": "ωB97M-V without its VV10 term, in PySCF, with all electrons in x2c-TZVPPall and diffuse functions. The polarisability is the electronic part alone, from the dipole in small static fields."}, "checks_against_measurements": ["On 13 measured peak cross sections of main-group molecules (etchants, CO2 and halides of Si, Ga, Ge and Sn), BEB on Hartree–Fock's levels is off by a mean of 1.54 Å² (20.6%), and it misses the limits that were set beforehand (20% in values, 50% in their differences, and 85% of those with the right sign). Its mean signed error is -9.8%, and its largest is 3.71 Å². Its differences between related molecules are 38% off, and 10 of the 11 that are clearly not zero have the right sign. On those 13, BEB on G₀W₀'s levels is off by 22.7%, and misses the limits too. On 7 more (alcohols, oxides of nitrogen and C2H2), which are too few to judge, the two are off by 12.5% and 20.6%, or 16.1% and 19.5% with a rough value for SiMe4.", "The rates, and the cross sections away from the peak, aren't checked.", "On 240 measured photoelectron bands up to 20 eV, of 50 small closed-shell molecules with no metal (matched in order), G₀W₀ is off by a mean of 0.24 eV (1.6%) and at most 1.0 eV, which passes the limit of 3% that was set beforehand. On 58 measured first bands of closed shells, many with heavy atoms, G₀W₀ is off by a mean of 0.15 eV (1.3%) and at most 0.5 eV, which passes the limit of 3% that was set beforehand. Radicals' aren't checked.", "On 16 measured polarisabilities (of hydrides, halides, three metallocenes and OsO4), ωB97M-V is off by a mean of 0.31 Å³ (3.6%), which passes the limit of 6% that was set beforehand, as do its trends. It had no case like this one, so this counts as unchecked."], "vertical_ionisation_energy_eV": {"ωB97M-V": 10.29, "PBE0-D3(BJ)": 10.03, "r²SCAN-D4": 9.9, "B2GP-PLYP-D3(BJ)": 10.22, "CCSD(T)": 10.36}, "Hartree–Fock_orbitals_[binding_eV,kinetic_eV,electrons]": [[10.9, 12.4, 4, "moved to the ionisation energy"], [11.7, 14.6, 2], [15.5, 8.9, 2], [15.9, 16.7, 4], [24.9, 10.0, 2]], "BEB_cross_section_Å²": {"12 eV": 0.71, "15 eV": 2.18, "20 eV": 4.69, "30 eV": 7.69, "50 eV": 9.38, "70 eV": 9.3, "100 eV": 8.52, "200 eV": 6.2, "500 eV": 3.4, "1000 eV": 2.0}, "its_peak": {"eV": 57, "Å²": 9.44}, "BEB_rate_coefficient_for_Maxwellian_electrons_m³_per_s": {"kT = 2 eV": {"value": 3.5e-16, "with_the_methods'_highest_and_lowest_ionisation_energies": [3.4e-16, 4.4e-16]}, "kT = 3 eV": {"value": 2.8e-15, "with_the_methods'_highest_and_lowest_ionisation_energies": [2.7e-15, 3.2e-15]}, "kT = 5 eV": {"value": 1.7e-14, "with_the_methods'_highest_and_lowest_ionisation_energies": [1.7e-14, 1.9e-14]}, "kT = 10 eV": {"value": 7.9e-14, "with_the_methods'_highest_and_lowest_ionisation_energies": [7.8e-14, 8.4e-14]}}, "on_G₀W₀'s_levels": {"G₀W₀_levels_[binding_eV,kinetic_eV,electrons,make-up]": [[10.5, 12.6, 4, "67% H 1s, 31% Al 3p"], [11.4, 14.4, 2, "42% P 3p, 31% H 1s"], [14.7, 8.9, 2, "35% Al 3s, 35% H 1s"], [15.4, 16.7, 4, "50% H 1s, 46% P 3p"], [22.5, 10.0, 2, "57% P 3s, 36% H 1s"]], "BEB_cross_section_Å²": {"12 eV": 0.609, "15 eV": 2.08, "20 eV": 4.77, "30 eV": 7.91, "50 eV": 9.65, "70 eV": 9.55, "100 eV": 8.75, "200 eV": 6.35, "500 eV": 3.47, "1000 eV": 2.04}, "its_peak": {"eV": 56, "Å²": 9.71}, "BEB_rate_coefficient_for_Maxwellian_electrons_m³_per_s": {"kT = 2 eV": 3.2e-16, "kT = 3 eV": 2.7e-15, "kT = 5 eV": 1.7e-14, "kT = 10 eV": 8e-14}, "agreement": "Its first level, at 10.55 eV, is 2% above ωB97M-V's vertical ionisation energy. Its peak is 3% above that on Hartree–Fock's levels, and its rate at kT = 3 eV is 4% below theirs."}, "in_ωB97M-V": {"dipole_moment_D": 4.14, "mean_polarisability_Å³": 9.41}, "atoms_in_ωB97X-D3(BJ)_Å": "Al 0.000 0.000 0.000; H 1.136 -1.020 -0.462; H -0.862 0.737 -1.122; H -0.633 -0.173 1.454; P 1.511 1.927 0.545; H 2.496 1.749 1.531; H 2.314 2.460 -0.479; H 0.933 3.117 1.018", "run_times": ["ωB97X-D3(BJ) relaxations of a neutral species, with its vibrations, and its single points in four functionals and with spin–orbit coupling, and its ions at that structure, its Hartree–Fock orbitals and its dipole in small fields, in PySCF (8 atoms): 121 s on 4 vCPUs (AMD EPYC).", "ωB97X-D3(BJ) single points of a neutral and its cation, with the neutral's Hartree–Fock orbitals and G0W0 levels, in PySCF (8 atoms): 20 s on 4 vCPUs (AMD EPYC)."]}